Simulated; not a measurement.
{"formula": "CuSn(SO4)2", "space_group": "P-1", "property": "electric field gradients and quadrupole couplings", "method": {"name": "r²SCAN+U (U = 3 eV on Cu)", "program": "dft", "known_error": "In our tests on 74 crystals, none a known magnet or with a U, 83 quadrupole couplings lay typically 10% from the measured ones, but small ones can be far off, and in four salts with nearly degenerate d orbitals Fe's Mössbauer splittings were mostly 1.6 to 3 times too large."}, "notes": ["The gradients are for atoms at rest. Vzz is the tensor's principal value of largest size. A coupling is the size of eQVzz/h, for the isotope's tabulated quadrupole moment Q (Stone, IAEA, INDC(NDS)-0833, 2021). A site's number counts its element's sites in the structure's order.", "Spin–orbit coupling is left out, which can move the gradients at and beside Sn. In our tests it moved some heavy elements' by next to nothing, and Bi's in Bi₂Se₃ by over half.", "The gradients are those of the magnetic state, whose order, uneven filling of the orbitals or slight distortion can give a site a gradient or an asymmetry that the structure's symmetry forbids. Where it makes a site's atoms differ, the largest is given. An NQR line leaves out the hyperfine field of that order, which would split it.", "The remaining notes are on the crystal's structure and ground state.", "In our tests on ten oxides and oxychlorides of divalent Cu, the gap in r²SCAN with a U missed measured ones by 0.4 eV on average, and was from 1.0 too narrow to 0.4 too wide.", "r²SCAN+U can choose the wrong magnetic order, or give one to a crystal that really has none.", "With a U, an order of the d orbitals can distort a crystal far more than it really does."], "caution": "Some of these results are doubtful; see the notes after them.", "structure": {"cell": {"a": 4.696, "b": 4.789, "c": 7.601, "alpha": 75.73, "beta": 72.37, "gamma": 61.59}, "sites": [["Cu", "1a", 0, 0, 0], ["Sn", "1h", 0.5, 0.5, 0.5], ["S", "2i", 0.2736, 0.2411, 0.2388], ["O", "2i", 0.0019, 0.2545, 0.1705], ["O", "2i", 0.1933, 0.1714, 0.4456], ["O", "2i", 0.291, 0.5495, 0.1916], ["O", "2i", 0.4044, 0.0243, 0.8317]], "relaxed_in": "r²SCAN+U (U = 3 eV on Cu)", "starting_structure": "a calculated one from the Alexandria database"}, "values": {"sites": {"Cu": {"Vzz_1e21_V_per_m2": -23.2, "asymmetry": 0.11, "Vzz_axis": "at 86° to its shortest bond (to O)", "isotope": "63Cu", "quadrupole_coupling_size_MHz": 124, "highest_NQR_line_MHz": 61.9}, "Sn": {"Vzz_1e21_V_per_m2": -3.4, "asymmetry": 0.88}, "S": {"Vzz_1e21_V_per_m2": -1.0, "asymmetry": 0.74, "isotope": "33S", "quadrupole_coupling_size_MHz": 1.67, "highest_NQR_line_MHz": 0.909}, "O1": {"Vzz_1e21_V_per_m2": 13.9, "asymmetry": 0.4, "isotope": "17O", "quadrupole_coupling_size_MHz": 8.6, "highest_NQR_line_MHz": 2.5}, "O2": {"Vzz_1e21_V_per_m2": 12.2, "asymmetry": 0.04, "isotope": "17O", "quadrupole_coupling_size_MHz": 7.56, "highest_NQR_line_MHz": 2.27}, "O3": {"Vzz_1e21_V_per_m2": 12.8, "asymmetry": 0.31, "isotope": "17O", "quadrupole_coupling_size_MHz": 7.92, "highest_NQR_line_MHz": 2.33}, "O4": {"Vzz_1e21_V_per_m2": 13.8, "asymmetry": 0.4, "isotope": "17O", "quadrupole_coupling_size_MHz": 8.56, "highest_NQR_line_MHz": 2.49}}}, "ground_state": {"method": "r²SCAN+U", "program": "dft", "energy_above_hull_meV_per_atom": 81, "magnetic_order": "antiferromagnetic"}, "notes_on_the_results": {"notes": ["By Löwdin's projections, Cu's d orbitals hold 9.19 electrons, and dxy + dx²−y² − (dxz + dyz)/2 − dz² is −0.74, with z along the axis of Vzz. These counts move charge from anions to cations, so they compare only between sites with like neighbours, and to about 0.03 electron. A positive imbalance makes Vzz more positive, but uneven p orbitals, which aren't counted, often outweigh it.", "Where the asymmetry is near 1, Vzz's sign and axis say little.", "The remaining notes are on the crystal's structure and ground state.", "The crystal's relaxation began in space group R-3 with 12 atoms in the primitive cell, and didn't keep that symmetry.", "The electrons with a U may settle in several states, and this is the lowest that a search found in this cell."]}, "run_times": {"this_property": ["r²SCAN+U single point with electric field gradients (24 atoms, 144 k-points, spin-polarised): 57 s on 16 vCPUs (AMD EPYC).", "r²SCAN+U single point (24 atoms, 144 k-points, spin-polarised): 76 s on 16 vCPUs (AMD EPYC).", "Together these used 35 vCPU-minutes."]}}